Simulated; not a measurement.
{"material": "amorphous SiO₂/largely crystalline HfO₂ with an oxide layer of 50% Nd and 50% U, at 3.6×10¹⁴ cations/cm²", "family": "thinner and thicker dipole layers between amorphous silica and largely crystalline hafnia", "design": {"dopant": "U", "codopant": "Nd", "share": 50, "cations": 4}, "added_cations_1e14_per_cm2": {"Nd": 1.81, "U": 1.81}, "method": "Learned potentials made this structure. NEP89 quenched the two films, and PET-MAD relaxed them, and then, with every mass set to 25 u, melted the middle of the stack at 5000 K, held it at 3200 K for 4.5 ps, cooled it to 1400 K in 9 ps and then to 100 K, and relaxed it. r²SCAN in our DFT code at 500 eV (PAW, Γ point, dipole correction) then relaxed it for up to 12 steps, towards 0.12 eV/Å. Atoms tagged 0 stayed where the potentials put them, and those tagged 2 moved as one body. The undoped stacks' and crystalline oxides' values were calculated beforehand in our DFT code, with the same PAW files. A threshold shift is the vacuum step of a blank, which is the same stack with a layer of HfO₂, less this stack's. The learned potential is poor for open 4f shells, so it melted La in place of Nd, and only the DFT relaxation tells the two apart. There Nd is trivalent, with its 4f electrons held in the core, so their levels are left out of the gap. The blank's layer has as many cations as this one. What HSE06 adds to the blank is taken from a blank with eight. No cell was tested for whether bonds still join the silica to the hafnia.", "check_against_measurements": "At this dose the method failed its check. With La, Al and Y, mean shifts from the blank were 0.165 V off, where predicting no shift gives 0.166, though the three came out in the measured order. From the stack with no layer, which wasn't the check's zero, they were 0.05 V off. The measured values were interpolated or scaled from other doses, and the other elements and quantities are unchecked at this one. No measured shift was compared for Nd. No measured shift was compared for U.", "limits": "There is no silicon channel, gate metal or fixed charge, and the layer was put at the interface by hand. The potentials have no explicit long-range electrostatics. PET-MAD's energies favour large dipoles more than r²SCAN's do, so it probably exaggerates differences between layers. The slab's free faces can set its gap. The melt's height is fixed by an assumed volume for each oxide, which the added thickness mostly repeats.", "note": "This is one small glass. Its step scatters from glass to glass by 0.6 to 1.2 V, depending on the layer, so only the mean of many is a prediction. A state's shares are as our DFT code divides it among the atoms, and another division would give other shares.", "caution": "Some of these results are doubtful; see the notes after them.", "zero_of_the_shifts": "The blank only adds HfO₂ to HfO₂, which should shift nothing, yet its vacuum step lies 0.21 ± 0.05 V from that of the stack with no layer, for an unknown cause. So the zero of these shifts is unsure by about that much, and those from the blank were mostly more negative than the measured ones.", "threshold_shift_of_all_cells_V": {"mean": -0.228, "standard_error": 0.063, "cells": 125, "mean_from_the_stack_with_no_layer": -0.016}, "r2SCAN": {"vacuum_step_hafnia_less_silica_eV": -1.223, "slab_gap_eV": 1.598, "highest_filled_state_shares": {"Si": 0.0, "O": 0.94, "Hf": 0.06, "U": 0.0, "Nd": 0.0}, "lowest_empty_state_shares": {"Si": 0.0, "O": 0.09, "Hf": 0.0, "U": 0.9, "Nd": 0.0}, "threshold_shift_V": -0.217, "largest_force_left_eV_per_angstrom": 0.385, "dopants": {"Nd": {"effective_coordination_number": 4.47, "oxygen_bond_angstrom": 2.335, "share_of_its_oxygens_on_Si": 0.5, "share_of_its_oxygens_on_Hf": 0.4}, "U": {"effective_coordination_number": 4.28, "oxygen_bond_angstrom": 1.993, "share_of_its_oxygens_on_Si": 0.22, "share_of_its_oxygens_on_Hf": 0.44}}, "Si_O_Si_bridges": 44, "oxygens_on_one_Si": 9, "O_O_bonds": 0}, "structure_from_the_learned_potentials": {"cell_angstrom": [10.5, 10.5, 29.0], "elements": "Si Si Si O O Si O Si O O O O O Si O Si O Si O O O Si O O Si O O O O O Si Si Si O Si Si O Si O O O O Si O Si O O O O O Si Si O O O Si Si O O O Si O O Si O O O O O O O O O O Hf O Hf Hf Hf O O Hf O O O O O O Hf Hf O Hf Hf O O Hf Hf O O Hf Hf Hf O O O Hf O Hf O Hf Hf O O O O O Hf O O Hf O O O O O O O O O O Hf O O O O O Hf O O Hf O O O Hf O O O U Nd Nd O O O O U O O", "tags": "0111111110000101010111011111001000110011111001111100000000010000100101112111222211211221122121221212212121112212111211221111212112112221212222211111111111111", "positions_angstrom": [[6.223, 4.49, 6.856], [6.013, 4.152, 9.989], [8.479, 2.521, 10.968], [0.204, 1.087, 14.266], [8.422, 7.057, 10.431], [1.291, 5.891, 10.925], [0.934, 5.108, 9.555], [9.363, 7.535, 11.678], [10.411, 6.208, 11.838], [4.187, 0.811, 6.206], [7.568, 8.087, 6.308], [6.368, 3.982, 8.384], [7.666, 4.291, 6.108], [5.013, 4.403, 14.542], [9.73, 7.758, 7.789], [3.193, 0.749, 11.807], [4.166, 2.169, 8.4], [9.205, 1.614, 14.043], [9.373, 4.705, 8.043], [8.844, 1.906, 12.421], [7.968, 0.92, 14.898], [6.908, 9.04, 12.199], [4.89, 8.663, 6.661], [8.795, 6.032, 13.974], [7.464, 5.982, 14.869], [6.174, 5.712, 10.216], [8.319, 8.326, 12.654], [7.098, 10.287, 11.182], [3.679, 10.112, 8.499], [10.27, 10.38, 7.516], [7.475, 0.125, 9.641], [9.988, 9.17, 8.53], [6.169, 7.696, 7.116], [6.127, 0.39, 8.681], [6.81, 7.15, 10.134], [3.417, 3.749, 11.813], [9.416, 6.224, 5.759], [9.2, 7.764, 6.254], [9.718, 3.455, 10.453], [2.188, 4.859, 11.801], [4.177, 5.066, 15.781], [1.116, 5.437, 16.136], [1.383, 8.82, 10.686], [8.571, 9.499, 9.207], [10.389, 3.931, 9.055], [2.202, 10.075, 11.238], [8.346, 1.476, 9.742], [7.071, 3.347, 10.929], [2.049, 7.319, 10.754], [7.731, 4.916, 16.083], [9.216, 4.729, 6.413], [3.746, 9.859, 6.879], [6.428, 7.874, 8.74], [5.076, 3.48, 6.251], [2.205, 9.547, 6.339], [0.645, 10.102, 6.183], [0.906, 2.618, 6.514], [0.977, 9.071, 9.15], [0.717, 1.18, 5.711], [4.515, 3.858, 10.61], [3.995, 2.358, 6.78], [5.842, 6.102, 6.818], [2.51, 2.918, 6.388], [4.596, 0.791, 9.162], [4.451, 0.799, 10.751], [0.59, 2.769, 8.134], [10.373, 3.712, 5.837], [6.088, 7.955, 11.33], [10.183, 8.895, 5.488], [6.148, 5.47, 14.045], [2.648, 2.314, 11.722], [4.053, 4.013, 13.278], [9.742, 4.693, 21.69], [10.453, 8.715, 11.449], [7.946, 4.943, 18.228], [6.25, 3.619, 17.676], [0.992, 0.558, 21.983], [6.241, 8.467, 23.08], [2.737, 3.22, 23.082], [6.241, 9.94, 21.691], [6.206, 6.189, 17.984], [9.691, 2.265, 19.388], [6.241, 1.968, 21.497], [1.022, 0.756, 19.859], [8.008, 6.139, 19.88], [4.489, 1.924, 23.455], [0.991, 1.928, 23.455], [4.514, 0.958, 19.797], [6.182, 2.155, 19.317], [9.741, 3.222, 23.082], [2.742, 9.943, 21.696], [9.754, 7.501, 19.369], [6.238, 3.219, 23.082], [2.323, 1.056, 17.603], [0.991, 7.176, 23.456], [9.744, 8.471, 23.084], [7.358, 2.668, 15.99], [2.742, 1.971, 21.497], [6.53, 8.994, 17.571], [4.491, 0.557, 21.982], [4.489, 5.805, 21.975], [8.122, 10.129, 18.257], [6.244, 7.217, 21.493], [7.968, 8.643, 19.675], [7.987, 1.924, 23.453], [0.906, 10.12, 18.098], [9.042, 3.118, 14.735], [2.777, 2.168, 19.284], [7.992, 7.174, 23.449], [0.99, 5.81, 21.979], [6.202, 7.614, 19.387], [0.987, 4.371, 23.509], [3.493, 0.428, 13.32], [9.657, 6.141, 17.941], [2.685, 3.878, 17.903], [4.49, 4.365, 23.503], [0.825, 4.764, 18.155], [1.03, 6.049, 19.764], [9.747, 1.973, 21.499], [2.742, 8.469, 23.082], [1.73, 9.046, 16.434], [9.621, 3.634, 17.778], [4.479, 8.62, 19.389], [7.974, 0.825, 19.877], [7.989, 4.366, 23.504], [7.916, 3.376, 19.612], [9.744, 9.943, 21.695], [9.691, 8.909, 17.846], [0.936, 3.274, 19.577], [6.24, 4.69, 21.69], [2.899, 7.524, 19.511], [1.172, 8.579, 19.389], [4.492, 7.172, 23.449], [2.74, 7.22, 21.495], [9.752, 7.222, 21.496], [4.864, 0.136, 15.816], [7.99, 5.805, 21.978], [9.78, 0.893, 17.88], [2.738, 4.693, 21.694], [7.991, 0.555, 21.982], [4.493, 9.614, 23.507], [7.99, 9.615, 23.508], [0.993, 9.619, 23.512], [4.528, 4.842, 18.045], [7.104, 7.547, 15.336], [6.078, 9.47, 13.488], [4.168, 8.03, 15.371], [2.547, 6.962, 15.75], [0.098, 4.844, 14.089], [2.335, 0.492, 15.204], [5.747, 3.026, 14.983], [3.043, 6.571, 17.707], [4.536, 3.388, 19.461], [1.782, 6.819, 14.034], [6.027, 9.241, 15.547], [7.001, 1.255, 17.507], [4.417, 6.027, 19.834]]}, "structure_after_r2SCAN": {"cell_angstrom": [10.5, 10.5, 29.0], "elements": "Si Si Si O O Si O Si O O O O O Si O Si O Si O O O Si O O Si O O O O O Si Si Si O Si Si O Si O O O O Si O Si O O O O O Si Si O O O Si Si O O O Si O O Si O O O O O O O O O O Hf O Hf Hf Hf O O Hf O O O O O O Hf Hf O Hf Hf O O Hf Hf O O Hf Hf Hf O O O Hf O Hf O Hf Hf O O O O O Hf O O Hf O O O O O O O O O O Hf O O O O O Hf O O Hf O O O Hf O O O U Nd Nd O O O O U O O", "tags": "0111111110000101010111011111001000110011111001111100000000010000100101112111222211211221122121221212212121112212111211221111212112112221212222211111111111111", "positions_angstrom": [[6.223, 4.49, 6.856], [6.008, 4.194, 9.973], [8.479, 2.535, 10.86], [0.354, 1.228, 14.1], [8.347, 7.011, 10.612], [1.336, 5.865, 10.855], [1.007, 5.06, 9.494], [9.276, 7.471, 11.908], [10.484, 6.108, 11.762], [4.187, 0.811, 6.206], [7.568, 8.087, 6.308], [6.368, 3.982, 8.384], [7.666, 4.291, 6.108], [5.252, 4.684, 14.301], [9.73, 7.758, 7.789], [3.181, 0.701, 11.782], [4.166, 2.169, 8.4], [9.359, 1.736, 13.848], [9.373, 4.705, 8.043], [8.872, 1.846, 12.27], [8.155, 1.144, 14.835], [6.898, 9.286, 12.051], [4.89, 8.663, 6.661], [8.912, 6.571, 13.456], [7.621, 6.417, 14.504], [6.087, 5.759, 10.255], [8.302, 8.699, 12.534], [7.067, 10.536, 11.069], [3.679, 10.112, 8.499], [10.27, 10.38, 7.516], [7.517, 0.204, 9.536], [9.988, 9.17, 8.53], [6.169, 7.696, 7.116], [6.127, 0.39, 8.681], [6.778, 7.19, 10.176], [3.466, 3.758, 11.782], [9.416, 6.224, 5.759], [9.2, 7.764, 6.254], [9.728, 3.493, 10.452], [2.211, 4.835, 11.787], [4.436, 5.383, 15.538], [1.307, 5.76, 15.83], [1.353, 8.769, 10.701], [8.571, 9.499, 9.207], [10.389, 3.931, 9.055], [2.134, 10.086, 11.21], [8.388, 1.563, 9.562], [7.079, 3.371, 10.891], [2.09, 7.293, 10.673], [8.132, 5.368, 15.644], [9.216, 4.729, 6.413], [3.746, 9.859, 6.879], [6.428, 7.874, 8.74], [5.076, 3.48, 6.251], [2.205, 9.547, 6.339], [0.645, 10.102, 6.183], [0.906, 2.618, 6.514], [0.977, 9.071, 9.15], [0.717, 1.18, 5.711], [4.504, 3.829, 10.538], [3.995, 2.358, 6.78], [5.842, 6.102, 6.818], [2.51, 2.918, 6.388], [4.596, 0.791, 9.162], [4.427, 0.789, 10.738], [0.59, 2.769, 8.134], [10.373, 3.712, 5.837], [6.061, 8.134, 11.284], [10.183, 8.895, 5.488], [6.334, 5.781, 13.73], [2.718, 2.306, 11.851], [4.212, 4.17, 13.167], [9.955, 5.119, 21.397], [10.484, 8.562, 11.544], [8.167, 5.379, 17.914], [6.523, 4.056, 17.34], [1.206, 0.984, 21.69], [6.455, 8.892, 22.787], [2.951, 3.646, 22.789], [6.455, 10.366, 21.398], [6.431, 6.598, 17.667], [9.865, 2.686, 19.1], [6.454, 2.394, 21.204], [1.241, 1.177, 19.573], [8.221, 6.558, 19.57], [4.703, 2.349, 23.162], [1.204, 2.354, 23.162], [4.719, 1.386, 19.498], [6.391, 2.576, 19.039], [9.954, 3.648, 22.789], [2.956, 10.369, 21.403], [9.961, 7.905, 19.089], [6.451, 3.645, 22.789], [2.497, 1.461, 17.327], [1.205, 7.602, 23.163], [9.958, 8.897, 22.791], [7.656, 3.02, 15.787], [2.955, 2.396, 21.204], [6.724, 9.39, 17.294], [4.704, 0.982, 21.689], [4.702, 6.231, 21.682], [8.33, 10.535, 17.987], [6.458, 7.643, 21.2], [8.16, 9.058, 19.386], [8.2, 2.35, 23.16], [1.1, 10.52, 17.868], [9.273, 3.316, 14.396], [2.986, 2.578, 18.992], [8.205, 7.6, 23.156], [1.204, 6.236, 21.686], [6.392, 8.013, 19.096], [1.2, 4.796, 23.216], [3.572, 0.262, 13.243], [9.892, 6.544, 17.65], [2.894, 4.279, 17.648], [4.703, 4.791, 23.21], [1.032, 5.156, 17.878], [1.251, 6.459, 19.466], [9.96, 2.399, 21.205], [2.955, 8.895, 22.789], [1.948, 9.371, 16.198], [9.787, 4.012, 17.428], [4.674, 9.025, 19.085], [8.193, 1.247, 19.592], [8.203, 4.792, 23.211], [8.124, 3.82, 19.315], [9.957, 10.369, 21.402], [9.901, 9.312, 17.581], [1.106, 3.689, 19.278], [6.454, 5.116, 21.397], [3.101, 7.926, 19.217], [1.375, 8.988, 19.141], [4.706, 7.598, 23.156], [2.953, 7.646, 21.202], [9.965, 7.648, 21.203], [4.957, 0.478, 15.688], [8.203, 6.231, 21.684], [9.977, 1.296, 17.612], [2.951, 5.119, 21.4], [8.204, 0.981, 21.689], [4.707, 10.039, 23.214], [8.203, 10.041, 23.215], [1.207, 10.045, 23.219], [4.759, 5.246, 17.737], [7.261, 7.914, 15.057], [6.08, 9.846, 13.323], [4.435, 8.328, 15.178], [2.759, 7.308, 15.456], [0.162, 5.12, 13.955], [2.42, 0.799, 15.021], [6.083, 3.364, 14.731], [3.213, 6.939, 17.402], [4.775, 3.811, 19.143], [1.995, 7.167, 13.773], [6.189, 9.659, 15.321], [7.172, 1.645, 17.273], [4.638, 6.452, 19.521]]}, "notes_on_the_results": {"known_limit": "Where our DFT code holds a lanthanide's 4f shell in the core, it uses pslibrary's PAW files with an added f projector. That projector was set by agreement with VASP, so a repeat in VASP isn't wholly independent. "}, "run_times": ["melt and quench of 2 cells with the learned potential PET-MAD, 64 runs (157 atoms): 1,991 to 5,179 s each on 4 vCPUs (AMD EPYC, Intel Xeon).", "r²SCAN relaxation in our DFT code, 126 runs (157 atoms): 367 to 2,082 s each on 16 vCPUs (AMD EPYC, Intel Xeon).", "HSE06 single point in our DFT code, 4 runs (157 atoms): 545 to 947 s each on 16 vCPUs (AMD EPYC)."]}